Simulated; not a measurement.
{"formula": "K2MnF6", "space_group": "Fm-3m", "property": "surface energy and band edges", "of": {"face": "(1 1 1)", "termination": "K, with 3 F at 0.13 Å beneath it as cut"}, "method": {"name": "r²SCAN+U (U = 1.7 eV on Mn) on a slab, with HSE06 for the band edges that are marked so", "program": "dft", "known_error": "Magnets with a gap are untested, and on ten faces of other crystals ionisation energies were on average 0.8 eV too low in r²SCAN and 0.4 eV off in HSE06, and up to 1.7 and 1.1 too low. No slab in those tests had a U."}, "notes": ["The slab was started in the crystal's magnetic order, and no other was tried at the face.", "The moments are sizes, for each element's outermost atoms, however deep those lie. Each is within a sphere whose radius is about 0.4 of its atom's shortest bond, so a change in that bond at the face changes the value by that alone.", "The cut breaks 21.0 K–F (2.88 Å) bonds per nm², for the two new faces together.", "With a U, the d or f electrons at a face may have several states, and no other was sought.", "The slab is bare and stoichiometric. A learned potential (PET-OMat) chose its cut and starting positions, from which r²SCAN+U relaxed it, with its middle held. A reconstruction may have been missed.", "The remaining notes are on the crystal's structure and ground state.", "In our tests on five chlorides and bromides, the gap in r²SCAN with a U was up to 1.5 eV too narrow. We have tested no fluoride, whose gap may be several eV too narrow.", "r²SCAN+U can choose the wrong magnetic order, or give one to a crystal that really has none."], "caution": "Some of these results are doubtful; see the notes after them.", "structure": {"cell": {"a": 8.123}, "sites": [["K", "8c", 0.25, 0.25, 0.25], ["Mn", "4a", 0, 0, 0], ["F", "24e", 0.2228, 0, 0]], "relaxed_in": "r²SCAN+U (U = 1.7 eV on Mn)", "starting_structure": "a calculated one from the Materials Project", "slab": {"atoms": 90, "thickness_A": 23.4, "surface_cell": {"a": 5.74, "b": 9.95, "gamma": 90.0}}}, "values": {"surface_energy_J_per_m2": 0.14, "ionisation_energy_eV": 8.31, "electron_affinity_eV": 4.17, "ionisation_energy_hse06_eV": 9.55, "electron_affinity_hse06_eV": 3.77, "gap_at_face_eV": 4.13, "tensile_surface_stress_averaged_over_directions_N_per_m": 0.2, "outer_atoms_move_out_from_slab_middle_A": {"K": -0.14}, "moment_within_spheres_of_topmost_atoms_μB": {"Mn": 2.5}, "their_moment_within_spheres_in_the_crystal_μB": {"Mn": 2.5}}, "ground_state": {"method": "r²SCAN+U", "program": "dft", "energy_above_hull_meV_per_atom": 5, "magnetic_order": "antiferromagnetic", "kind_of_order_is_decided_in_this_method": false}, "notes_on_the_results": {"notes": ["The face is weakly bound and r²SCAN+U lacks long-range dispersion forces, so its surface energy may be too low.", "The remaining notes are on the crystal's structure and ground state.", "The crystal lies 5 meV per atom above another structure of this formula, one built by analogy with a form of K₂TcF₆, in space group P-3m1.", "The magnetic order is undecided, since the lowest states are too close to rank with confidence.", "The gap depends on the order: in r²SCAN+U and on the same k-points, another state, with a net moment of 3.0 μB per formula unit, has a gap that is 0.08 eV narrower."]}, "run_times": {"this_property": ["The learned potential PET-OMat, first guess at the structure, which DFT may not use (18 atoms): 9 s on 4 vCPUs (AMD EPYC).", "The learned potential PET-OMat, screening and relaxations of candidate slabs, 5 runs: from 7 s (at most 96 atoms) to 4.7 min (at most 96 atoms, 6 faces) on 16 vCPUs, summing to 13 min.", "r²SCAN+U relaxation in a fixed cell, 6 runs (spin-polarised, cell with vacuum): from 28 s (36 atoms, 6 k-points, 4 steps) to 5.2 min (162 atoms, 3 k-points, 5 steps) on 16 vCPUs (AMD EPYC), summing to 11 min.", "r²SCAN+U single point, 8 runs (spin-polarised, cell with vacuum): from 13 s (54 atoms, 6 k-points) to 3.7 min (162 atoms, 4 k-points) on 16 vCPUs (AMD EPYC), summing to 10 min.", "r²SCAN+U single point, 4 runs (spin-polarised): from 14 s (18 atoms, 60 k-points) to 50 s (36 atoms, 6 k-points, cell with vacuum) on 4 vCPUs (AMD EPYC), summing to 1.7 min.", "r²SCAN+U single point with band energies, 3 runs (spin-polarised, cell with vacuum): from 71 s (54 atoms, 12 k-points, bands at 22 k-points) to 12 min (162 atoms, 4 k-points, bands at 13 k-points) on 16 vCPUs, summing to 15 min.", "r²SCAN+U single point with band energies (18 atoms, 32 k-points, bands at 1 k-point, spin-polarised): 12 s on 4 vCPUs (AMD EPYC).", "HSE06 single point with band energies (18 atoms, 32 k-points, bands at 1 k-point, spin-polarised): 28 s on 16 vCPUs (AMD EPYC).", "HSE06 single point, 3 runs (spin-polarised, cell with vacuum): from 86 s (36 atoms, 6 k-points) to 15 min (108 atoms, 3 k-points) on 16 vCPUs (AMD EPYC), summing to 20 min.", "Together these used 19 vCPU-hours.", "These runs were for 3 cuts of its faces together."]}}